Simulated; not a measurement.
{"formula": "AgAlTe2", "space_group": "I-42d", "property": "relaxed structure and ground state", "method": {"name": "PBE0", "program": "dft", "in_general": "The crystal is relaxed with density functional theory in a plane-wave PAW code, using PBE0, a hybrid functional with a quarter of exact exchange, with spin. DFT starts from a learned potential's guess (PET-MAD or PET-OMat) where that lies near the starting structure, and from the starting structure too where the guess goes far. A few collinear magnetic orders are tried wherever a moment survives, and the relaxation keeps the starting symmetry unless such an order lowers it. All this is at 0 K, for perfectly ordered crystals, without zero-point energy, spin–orbit coupling, a Hubbard U or long-range dispersion forces. Here r²SCAN relaxes each crystal first and searches its magnetic orders. PBE0 then relaxes it again on a coarser k-mesh, and its energy is corrected to the usual mesh by the change that r²SCAN shows between the two. In HSE06, where we tested it, that leaves an error of about 2 meV per atom in an insulator, and up to 20 in a metal. Where both functionals give a crystal no moments and a gap of over 0.15 eV, and r²SCAN shows that the coarser mesh displaces its structure, that is corrected in the same way.", "caveats": ["Spin–orbit coupling, which is left out, may narrow this gap. In our tests on 257 tellurides, pooled over methods from PBE and r²SCAN to hybrids and G₀W₀, it took 0.2 eV off the gap in the median, and up to 0.6."]}, "values": {"volume_Å3_per_atom": 30.77, "density_g_per_cm3": 5.26, "formation_energy_eV_per_atom": -0.515, "band_gap_eV": 2.72, "least_direct_gap_eV": 2.72, "magnetic_order": "none"}, "structure": {"cell": {"a": 6.382, "c": 12.087}, "sites": [["Ag", "4a", 0, 0, 0], ["Al", "4b", 0, 0, 0.5], ["Te", "8d", 0.2739, 0.25, 0.125]], "relaxed_in": "PBE0", "starting_structure": "a measured one from the Crystallography Open Database", "before_relaxation": {"space_group": "I-42d", "cell": {"a": 6.296, "c": 11.83}, "sites": [["Ag", "4a", 0, 0, 0], ["Al", "4b", 0, 0, 0.5], ["Te", "8d", 0.26, 0.25, 0.125]]}}, "measured": ["Measured at an unlisted temperature: a = 6.296 Å and c = 11.830 Å (Hahn et al., Zeitschrift für anorganische und allgemeine Chemie, 1953; COD 1509169). The relaxed volume is 5.0% larger. In the measured cell, the relaxed fractional coordinates put every atom within 0.09 Å of its measured place."], "notes_on_the_results": {"notes": ["Relaxed AgAlTe₂: space group I-42d, 8 atoms in the primitive cell, 30.77 Å³ per atom, 5.26 g/cm³", "Neighbours: Ag has 4 Te at 2.81 Å [AgTe₄ tetrahedron, angles 107 to 115°]. Al has 4 Te at 2.63 Å [AlTe₄ tetrahedron]. Te has 2 Al at 2.63 Å and 2 Ag at 2.81 Å.", "Formation energy: −0.515 eV per atom, from fcc Ag (space group Fm-3m), fcc Al (space group Fm-3m) and trigonal Te (space group P3_121).", "Magnetism: no moments.", "r²SCAN had relaxed the crystal to 30.72 Å³ per atom.", "Band gap (PBE0): 2.72 eV, direct, at Γ. Spin–orbit coupling, which is left out, may narrow this gap. In our tests on 257 tellurides, pooled over methods from PBE and r²SCAN to hybrids and G₀W₀, it took 0.2 eV off the gap in the median, and up to 0.6. On this structure r²SCAN's gap is 1.72 eV, and direct."]}, "run_times": {"this_calculation": ["r²SCAN single point, 4 runs (8 atoms): from 5 s (3×3×3 k-mesh) to 21 s (147 k-points) on 4 vCPUs, summing to 41 s.", "r²SCAN relaxation (8 atoms, 36 k-points, 3 steps): 10 s on 4 vCPUs (Intel Xeon 6975P-C).", "PBE0 relaxation (8 atoms, 3×3×3 k-mesh, 4 steps): 33 s on 16 vCPUs (Intel Xeon).", "r²SCAN single point with band energies, 2 runs (8 atoms, 36 k-points): 5 s (bands at 3 k-points) and 13 s (bands at 39 k-points) on 4 vCPUs (AMD EPYC).", "PBE0 single point with band energies (8 atoms, 75 k-points, bands at 1 k-point): 37 s on 16 vCPUs (Intel Xeon).", "Together these used 23 vCPU-minutes."]}}